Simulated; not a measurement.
{"formula": "Co4Al11", "space_group": "P-1", "property": "optical response and colour of a metal", "method": {"name": "r²SCAN", "program": "dft", "known_error": "In our tests on 21 metals, its reflectance near 633 nm missed the measured one by 4 percentage points in the median, but by 19 to 28 in copper, TiN and AuAl₂, and in an earlier test by 38 in VN."}, "notes": ["The spectrum is that of independent particles, without local fields or spin–orbit coupling. The free electrons' damping isn't calculated, but taken as 0.1 eV. The transitions between bands are smeared by 0.1 eV, and their lifetimes, which would smooth peaks and dips, are left out.", "A reflectance is a flat surface's at normal incidence, and the colour is that of its mirror reflection in daylight. They and ε are means over polarisations. The film is free-standing and has that mean ε, and the sunlight is AM1.5G. The sphere is far smaller than the wavelength, and a value for a range is a mean over photon energy. The dip is the lowest clear local minimum from 390 to 750 nm, and its place is only rough.", "The lowest plasmon is taken as the first energy at which ε₁ rises through zero with an ε₂ under 2, or under 5 if that zero is sharp. The strongest peak of energy loss can lie far higher. Over 8 eV ε₁ often grazes zero, so the plasmon can be many eV wide, and another zero could have counted. Its energy hasn't been tested against measurement.", "The remaining notes are on the crystal's structure and ground state.", "r²SCAN puts the magnetic metals Cr, Fe and Co too low in energy beside many of their compounds, so one that has been made can seem unstable, most of all where that element is among its competing phases."], "structure": {"cell": {"a": 4.802, "b": 4.878, "c": 9.13, "alpha": 89.17, "beta": 74.49, "gamma": 78.88}, "sites": [["Co", "2i", 0.2429, 0.6864, 0.1384], ["Co", "2i", 0.4564, 0.3793, 0.3726], ["Al", "1a", 0, 0, 0], ["Al", "2i", 0.0706, 0.4916, 0.6222], ["Al", "2i", 0.1448, 0.9769, 0.7144], ["Al", "2i", 0.2408, 0.4537, 0.8759], ["Al", "2i", 0.3265, 0.887, 0.4107], ["Al", "2i", 0.4005, 0.1699, 0.1347]], "relaxed_in": "r²SCAN", "starting_structure": "a guess, made by putting other elements into another crystal's structure, and relaxing or resizing it with learned potentials"}, "values": {"unscreened_plasma_energy_of_free_electrons_eV": 3.23, "least_unscreened_plasma_energy_over_polarisations_eV": 2.53, "polarisation_of_plasmon_and_onset": "in the direction in which the crystal conducts best", "lowest_plasmon_eV": 18.55, "interband_onset_eV": null, "reflectance_percent": {"450 nm": 50, "550 nm": 50, "633 nm": 51, "650 nm": 51}, "permittivity_at_633_nm": {"ε1": 8.4, "ε2": 22}, "dip_in_reflectance": {"wavelength_nm": 550, "reflectance_percent": 50}, "interband_ε2": {"0.5 eV": 57, "0.75 eV": 31, "1 eV": 28, "1.25 eV": 27, "1.5 eV": 24, "2 eV": 22, "3 eV": 23, "5 eV": 11}, "colour_CIELAB": {"L*": 76, "a*": 1, "b*": 0, "C*": 1}, "sunlight_absorbed_by_an_opaque_piece_percent": 46, "daylight_through_a_10_nm_film_percent": 21, "width_of_hyperbolic_range_eV": 0.0, "absorption_of_a_small_sphere_in_water_um2_per_um3": {"400 to 700 nm": 9.3, "700 to 1350 nm": 4.7}, "mean_interband_ε2_from_800_to_2500_nm": 31}, "ground_state": {"method": "r²SCAN", "program": "dft", "energy_above_hull_meV_per_atom": 75, "magnetic_order": "none"}, "notes_on_the_results": {"notes": ["The free electrons' plasma energy is 3.23 eV (3.7 at 31° from a, 3.3 at 38° from c and 2.5 at 36° from b). The plasmon is given for light polarised in the direction in which the crystal conducts best. That polarisation's ε₁ first rises through zero at 0.89 eV, but with an ε₂ of 27 that is too damped to count as a plasmon. The lowest zero that is sharp, or has little loss, is the plasmon at 18.55 eV.", "Up to 8 eV, the mean ε₂ of the transitions between bands has a local peak of 26 at 3.5 eV. For light polarised in the direction in which the crystal conducts best, the ε₂ of the transitions between bands is already over 1 at 0.3 eV, the lowest energy that is looked at, so no onset is given. A clear window, in which it stays under 1 just above the plasmon, is looked for only where the plasmon lies under 5 eV.", "At 633 nm, depending on the polarisation, the reflectance runs from 47 to 56%, a contrast of 9 points.", "The absorption of a small sphere of it in water has no strong, clear peak between 0.5 and 5 eV, but rises to 39 μm² per μm³ by 5 eV. The sphere's plasmon needs ε₁ near −3.5 and a small ε₂.", "From 0.66 eV to 0.89 eV, ε₁ is negative for one polarisation and positive for another, and that is the widest of several such stretches. But to count as hyperbolic it has to be larger in size than ε₂ in both, and no such range is 0.05 eV wide. Within that stretch it comes nearest at 0.81 eV, where ε is −6.7 + 27i at 43° from a and 8.3 + 34i at 37° from b."]}, "run_times": {"this_property": ["r²SCAN single point with independent-particle optics (15 atoms, 324 k-points, 84 empty bands): 47 min on 16 vCPUs (AMD EPYC)."]}}